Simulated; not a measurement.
{"formula": "CaFeSiO4·H2O", "space_group": "Cc", "property": "orbital make-up of the electronic states", "method": {"name": "r²SCAN+U (U = 2.5 eV on Fe), with Löwdin's projections of the states", "program": "our DFT code", "known_error": "In our tests on eleven compounds of Cr to Ni, VASP's U, which acts on other orbitals than our DFT code's, gave the d states 1 to 9 points more of the valence edge, in one made the lowest empty state another band's, and moved the d states' centre up by up to 0.4 eV and the anion's p down by up to 0.6 in the five where those were compared, while another choice of orbitals often changes a share by 10 to 60% of itself."}, "notes": ["Our DFT code projects the states on free atoms' orbitals, made orthogonal by Löwdin's method, and our own script averages over energy, so counts and shares are approximate.", "A shell's centre is the mean energy of the middle 80% of its filled states, over all its element's atoms, and its marks are the means around their 10% and 90% points. Its count includes its share of the bonds, so a formally empty shell has one too.", "What a shell has below the lowest energy that is counted, as in the 2s bands of N, O and F, is left out, so its count can be short.", "Energies are from the valence-band top, and states are counted down to −12 eV. A shell may have gaps between its marks, so its centre is a mean and needn't be a level. Weight in a distant band can pull a mark far out, and the centre too.", "The U lowers the filled states of the shell that it acts on and raises the empty ones, so these figures depend on its size.", "The shares of the highest filled and the lowest empty state are means over any states that are degenerate with them. Those within 0.3 eV can differ, since a flatter band nearby can outweigh that state.", "The empty d shell of Ca is projected on for the shares, and not for the counts.", "The d shell of Ca is wide enough to take in part of the neighbours' states, so its weight in the filled states can be too high.", "The remaining notes are on the crystal's structure and ground state.", "In our tests on oxides, the gap in r²SCAN with a U missed measured ones by 0.5 eV on average, and was about as often too wide as too narrow.", "r²SCAN+U can choose the wrong magnetic order, or give one to a crystal that really has none."], "caution": "Some of these results are doubtful; see the notes after them.", "structure": {"cell": {"a": 5.096, "b": 16.234, "c": 5.416, "beta": 103.36}, "sites": [["Ca", "4a", 0, 0.0716, 0], ["Fe", "4a", 0.1519, 0.2495, 0.353], ["H", "4a", 0.2987, 0.081, 0.5786], ["H", "4a", 0.4731, 0.0125, 0.7531], ["Si", "4a", 0.1671, 0.3659, 0.8769], ["O", "4a", 0.2556, 0.4574, 0.8085], ["O", "4a", 0.2941, 0.3019, 0.6952], ["O", "4a", 0.2936, 0.0413, 0.7154], ["O", "4a", 0.2919, 0.3414, 0.172], ["O", "4a", 0.3386, 0.1416, 0.3114]], "relaxed_in": "r²SCAN+U (U = 2.5 eV on Fe)", "starting_structure": "a calculated one from the Open Quantum Materials Database"}, "values": {"filled_shells": {"Fe 3d": {"electrons_per_atom": 6.2, "centre_eV": -3.34, "lower_mark_eV": -6.1, "upper_mark_eV": -0.4}, "H 1s": {"electrons_per_atom": 0.4, "centre_eV": -8.64, "lower_mark_eV": -9.3, "upper_mark_eV": -5.8}, "Si 3p": {"electrons_per_atom": 0.9, "centre_eV": -5.41, "lower_mark_eV": -6.7, "upper_mark_eV": -3.2}, "O 2p": {"electrons_per_atom": 5.2, "centre_eV": -4.26, "lower_mark_eV": -7.5, "upper_mark_eV": -2.1}}, "shares_within_0.3_eV_of_the_valence_band_top_percent": {"Fe 3d": 87, "O 2p": 12, "the rest": 1}, "shares_within_0.3_eV_of_the_conduction_band_bottom_percent": {"Fe 3d": 39, "O 2p": 7, "H 1s": 2, "Si 3p": 1, "Ca 3d": 1, "the rest": 51}, "shares_of_the_highest_filled_state_percent": {"Fe 3d": 85, "O 2p": 13, "the rest": 1}, "shares_of_the_lowest_empty_state_percent": {"Fe 3d": 21, "O 2p": 4, "H 1s": 3, "Si 3p": 1, "Ca 3d": 1, "the rest": 70}}, "ground_state": {"method": "r²SCAN+U", "program": "our DFT code", "energy_above_hull_meV_per_atom": 3, "magnetic_order": "antiferromagnetic"}, "notes_on_the_results": {"notes": ["The rest of the states lies in shells that aren't named, such as most elements' outer s, or in no orbital, as between the atoms. At the conduction-band bottom it is so large that the named shells are a poor description. Most metals' empty p shells aren't projected on, so their neighbours' counts and shares take in part of that weight.", "The remaining notes are on the crystal's structure and ground state.", "The lowest calculated mixture of competing phases rests on the fitted energy of Fe, with which that metal's compounds are usually off by 0.1 eV for each of its atoms, and seldom by over 0.3. Alloys and other metal-rich compounds of Fe are left out in r²SCAN+U, and one of them might lower the mixture.", "The electrons with a U may settle in several states, and this is the lowest that a search found in this cell."]}, "run_times": {"this_property": ["Our DFT code, r²SCAN+U single point with density of states, 2 runs (20 atoms, 180 k-points, 1,584-point k-mesh for the density of states, spin-polarised): 3.0 to 9.8 min each on 16 vCPUs.", "Of these, the runs added for the analysis of the shells (methods run: r²SCAN+U) used 47 vCPU-minutes.", "Of these, the runs added for the analysis of the band edges (methods run: r²SCAN+U) used 2.6 vCPU-hours.", "A calculation may also rest on runs that weren't added for it."]}}